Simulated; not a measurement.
{"subject": "GaN with Ti on 1.39% of the Ga sites (6.1×10²⁰ cm⁻³)", "series": ["Dopants on 1.39% of the Ga sites of GaN (6.1×10²⁰ cm⁻³)", "Ti on Ga in GaN"], "host": {"name": "GaN", "space_group": "P6_3mc", "conventional_vectors_ang": {"a": [1.592, 2.757, 0.0], "b": [1.592, -2.757, 0.0], "c": [0.0, 0.0, -5.184]}, "about": "Its lattice was relaxed beforehand in our DFT code, with r²SCAN.", "conduction_edge_at": "Γ", "valence_edge_at": "Γ"}, "cell": {"about": "One neutral dopant in a periodic cell with the undoped lattice, so the dopants form an ordered array, all of them substitutional, with no pairs, clusters or compensating defects. It doesn't show whether so much can be dissolved, or how much of it would be active in a real sample. In particular, one neutral dopant can't form a negative DX centre by taking another's electron.", "formula": "Ga71N72Ti", "nearest_dopants_apart_ang": 11.0, "vectors_ang": [[0.0, 11.029, 0.0], [-9.552, 5.515, 0.0], [0.0, 0.0, 15.553]]}, "structure": {"method": "r²SCAN in VASP 6.6.1 (our patched build), on a k-mesh of 3×3×3, through Γ, with our own optimiser. PBEsol first relaxed 6 starts with no symmetry in a cell of 72 atoms: the dopant on its site, with its neighbours moved out or in, with a bond broken in either of two ways, and shaken. r²SCAN then relaxed the lowest few there, each with the symmetry that it nearly had, and the best once more with no symmetry and a bond stretched. The lowest, and up to three others that might be lower at this concentration, were then relaxed in this cell. A form with less symmetry is taken only if it's lower by about 0.03 eV. In r²SCAN, a dopant whose valence differs from the replaced atom's began with a moment, and unless one is given lost it, or was lower without it. A hybrid's own relaxation, which wasn't run, might trap a carrier that this leaves free.", "site": "Ga site, beside 4 N", "point_group": "m", "keeps_the_site's_symmetry": false, "dopant's_move_ang": 0.06, "bonds_ang": ["N 1.970", "N 1.987", "N 1.987", "N 2.012"], "moment_bohr_magnetons": 0.78, "the_replaced_atom's_bonds_ang": ["N 1.946", "N 1.946", "N 1.946", "N 1.954"], "atoms_near_the_dopant_ang": ["Ti 0.000 0.000 0.000", "N 1.630 -0.941 -0.583", "N -0.030 1.893 -0.603", "N -1.654 -0.920 -0.603", "N -0.002 0.001 2.012", "Ga 1.591 -0.919 -2.548", "N -0.016 0.009 -3.151", "Ga -0.018 1.870 -2.556", "Ga -1.629 -0.919 -2.556", "Ga 1.580 2.781 0.053", "Ga -1.619 -2.759 0.053", "Ga 3.200 0.011 0.061", "Ga 1.591 -2.777 0.061", "Ga -1.622 2.788 0.058", "Ga -3.226 0.011 0.058", "Ga -0.007 1.845 2.647", "Ga -1.602 -0.917 2.647", "Ga 1.592 -0.919 2.656", "N 3.164 1.846 -0.586", "N -0.017 -3.664 -0.586", "N -3.201 1.848 -0.585", "N 3.180 0.006 2.011", "N 1.584 -2.757 2.011", "N 1.582 2.766 2.004", "N -1.605 -2.753 2.004", "N -1.603 2.764 2.010", "N -3.196 0.006 2.010"], "other_forms": [{"energy_over_it_eV": 0.09, "site": "Ga site, beside 4 N", "point_group": "3m", "keeps_the_site's_symmetry": true, "dopant's_move_ang": 0.04, "bonds_ang": ["N 1.974", "N 1.974", "N 1.974", "N 1.993"], "moment_bohr_magnetons": 0.67}], "notes": ["Another site or form lies close, and the other methods might prefer it."]}, "lattice_strain": {"method": "r²SCAN in VASP 6.6.1 (our patched build): the doped cell's stress, less the undoped cell's and corrected for the plane waves' cutoff and the forces left on its atoms, over the host's stiffness. This is the strain that would free the cell, to first order, averaged over the dopant's orientations. It includes the free carriers' own effect. The bands below are at the undoped lattice, and the gap's further change is the undoped host's under this strain, in r²SCAN.", "known_error": "Against measured lattices, for 17 dopants in Si, Ge, diamond, GaAs, GaSb and two oxides, the median error in the strain over the dopants' density was 0.25 Å³, or 9%, with every sign right, which passed our check. In those oxides, Nb's in SrTiO₃ was 1% too large, and Sn's in In₂O₃ 37% too small. It has no layered host. ", "mean_linear_strain_percent": 0.085, "by_axis_percent": {"across c": 0.103, "along c": 0.049}, "linear_strain_over_the_dopants'_density_ang3": 1.39, "gap's_further_change_eV": -0.016}, "bands": {"method": "Each method is a self-consistent run in VASP 6.6.1 (our patched build) on the structure above, with a Gaussian smearing of 0.08 eV and no spin–orbit coupling. Our own script unfolds its orbitals by projecting them on the host's Bloch states. A doped cell's band edge is where most of the weight of the host's edge state has gone, so the dopant's own states may lie in the gap beyond it. Where the dopant splits degenerate states, an edge or valley is the mean of those that fold onto one k-point of the cell. Changes are from the same cell with no dopant, and an edge's own shift is against the mean potential at the cores of the host's atoms beyond the dopant's neighbours. A share on an atom is that of the weight within all the atoms' spheres. Carriers count as free where over half of their orbital (or 35%, if that gives a whole number of them) lies on the host's few states nearest the edge, or nearly all on its nearest dozen, and the edge itself holds some. Two filled orbitals that share one such state evenly count as one. The plane waves reach 430 eV, with the PAW files Ga_d_GW, N_GW and Ti_sv. The undoped host's Fermi surface for that many carriers comes from fine k-meshes of its primitive cell, in the same method, at 0 K, and gives the rigid bands' values. The unfolded band's shift and slope at one pair of k-points then give the values with the dopant, and those with the same carriers in a uniform background in its place. Those points lie away from the array's Bragg planes, on HSE06's surface for the nearest of 0.5, 1, 2 or 3 carriers in the cell. An ordered array also slows an orbital just by mixing in the host's states that it folds nearby, as a random alloy wouldn't. So the slope is divided by that which the same mixture of up to 14 of the nearest would have in the rigid bands. The Fermi level and the edges keep the array's repulsion between those states, except among nearly level ones, whose mean is taken. The optical mass is ne²/ε₀ωp², with ωp unscreened, so a measured plasma edge lies lower by about √ε∞. It has no enhancement by phonons. None of these functionals has the carriers' dynamical screening, which narrows a real doped crystal's gap, and only the hybrid has part of their exchange. The absorption edge is the lowest vertical transition that the carriers don't block, whether or not it's allowed, with no excitons or band tails. The band that holds no carriers is taken to shift as its edge does. The array folds host states near the conduction edge onto each other, and the dopant's self-consistent potential mixes them. The scattering potential is the root-mean-square matrix element between those that first become nearly level, about 0.65 eV from the edge and 0.40 Å⁻¹ apart, times the cell's volume. Where a second band is nearly level at the same wavevector, the mean includes the element with it too, which may be zero by symmetry. In the Born approximation the rate of scattering between them goes as its square. It isn't a mobility, and says nothing of scattering between other states. It's left out where the dopant mixes them strongly with further levels. Levels are from the doped cell's valence edge, and their ranges are over the k-points that were run. The dopant's own are the states with over a quarter of their weight on it, within the energies that were looked at.", "known_error": "The masses missed our check against measured plasma energies: for 10 pairs of host and dopant, HSE06's median error was 32%, and the meta-GGAs' 19 to 34%. In HSE06, Mo in In₂O₃ got no mass, and counts as a miss. P in Ge was within 1%, Sn in In₂O₃ about 10% too light, C in GaAs 45% too heavy, and Nb in SrTiO₃ 65% too light. Two labs' masses for Al in ZnO themselves differ by a factor of 1.8. The rise of the absorption edge, or of the Fermi level over the valence edge, missed our check: for 10 donors in oxides and GaN, HSE06's was always above the measured one, by a median of 0.24 eV, or 82%, and the meta-GGAs' by 0.23 to 0.29 eV. It had the right order in 39 of the 41 pairs of one lab's samples that differ by over 0.05 eV. The gap's narrowing by carriers missed our check: for Si in β-Ga₂O₃ and Zn in GaAs, HSE06 gave only about 12% of that inferred from measurements, and the meta-GGAs about 5%. Which of a dopant's carriers are bound, and its own levels, weren't checked against measurements, and one dopant in a cell can't be a mixture of charge states. Mo on 6.25% of In₂O₃'s In sites has no free electrons here in HSE06, though measured Mo-doped films have 2 to 5×10²⁰ cm⁻³. In our tests on F in ZnO and Al in Si, a cutoff of 620 eV with finer grids moved the meta-GGAs' change of gap, Fermi level and mass by at most 1%. For Al in 54 atoms of Si, a finer k-mesh moved HSE06's by 3%, 1% and under 1%. The array's shape matters. For 147 dopants in two shapes of cell, scaled to one concentration, r²SCAN's change of gap differed by a median of 0.012 eV (28% of it), and for one in ten by over 0.04 eV, or more than its own size. Between two shapes of cell, for 120 donors and acceptors in r²SCAN, the dopant's effect on the Fermi level differed by a median of 0.006 eV (2% of its depth), and for one in ten by over 0.04 eV (9%). Its effect on the mass differed by under 4% of the mass for nine in ten. ", "r²SCAN, a meta-GGA": {"k_mesh": "3×3×3, through Γ", "spin": "It was started with a moment, and the array's moments are all parallel. An edge's level is the two spins' mean.", "outcome": "States that aren't host-like lie at the Fermi level and pin it, so each dopant gives about 0.29 free electrons to the host's conduction band, or 1.8×10²⁰ cm⁻³. That is our estimate of what the band holds once it has one Fermi level with those states, whose own levels are held fixed. The run's coarse k-mesh counts 0.22. It's more sensitive still to the dopant's bonds, which are r²SCAN's in every method. ", "moment_bohr_magnetons": {"cell": 0.78, "in_the_dopant's_sphere": 0.66, "in_its_neighbours'": -0.04}, "undoped_gap_eV": 2.326, "gap_change_eV": 0.061, "conduction_edge": {"shift_eV": 0.023, "weight_kept_percent": 99, "on_the_dopant_percent": 0.2, "minority_spin_over_majority_eV": 0.003}, "valence_edge": {"shift_eV": -0.039, "weight_kept_percent": 98, "on_the_dopant_percent": 0.3, "minority_spin_over_majority_eV": 0.002}, "free_electrons": {"with_the_dopant": {"fermi_level_above_the_conduction_edge_eV": 0.494, "fermi_level_above_the_valence_edge_eV": 2.881, "absorption_edge's_rise_eV": 0.605}, "undoped_with_rigid_bands": {"fermi_level_above_the_conduction_edge_eV": 0.508, "absorption_edge's_rise_eV": 0.559, "optical_mass_in_electron_masses": 0.274, "optical_mass_by_axis": {"across c": 0.284, "along c": 0.254}, "unscreened_plasma_energy_eV": 0.945, "states_at_the_fermi_level_per_eV_cm3": 6.3e+20}, "rigid_bands'_change_with_spin_orbit_coupling": {"fermi_level's_depth_eV": 0.0, "optical_mass_percent": 0}}, "conduction_band_at_the_level_that_0.5_electrons_for_each_dopant_would_reach": {"slope_over_the_undoped_band's": 0.98, "with_only_the_seven_nearest_put_down_to_the_array": 0.98, "with_the_array's_own_slowing": 0.98, "weight_kept_percent": 98, "on_the_dopant_percent": 1.1, "mostly_in_its_shell": "d", "on_the_replaced_atom_when_undoped_percent": 0.5}, "scattering_potential_for_electrons_eV_ang3": 29.0, "dopant's_own_levels": [{"shell": "d", "lies": "in the conduction band", "spin": "majority", "mean_eV": 2.87, "range_eV": [2.87, 2.87], "filled_percent": 78, "on_the_dopant_percent": 83}, {"shell": "d", "lies": "in the conduction band", "spin": "majority", "mean_eV": 3.42, "range_eV": [3.41, 3.43], "filled_percent": 0, "on_the_dopant_percent": 81}, {"shell": "d", "lies": "in the conduction band", "spin": "minority", "mean_eV": 3.88, "range_eV": [3.81, 3.94], "filled_percent": 0, "on_the_dopant_percent": 70}, {"shell": "d", "lies": "in the conduction band", "spin": "majority", "mean_eV": 4.27, "range_eV": [4.05, 4.62], "filled_percent": 0, "on_the_dopant_percent": 52}, {"shell": "d", "lies": "in the conduction band", "spin": "minority", "mean_eV": 4.52, "range_eV": [4.27, 5.06], "filled_percent": 0, "on_the_dopant_percent": 50}], "energies_looked_at_eV": [-1.2, 5.9], "notes": ["The sampled k-points lie too far beyond this Fermi surface to give a mass with the dopant."]}, "TASK, a meta-GGA made for band gaps": {"k_mesh": "3×3×3, through Γ", "spin": "It was started with a moment, and the array's moments are all parallel. An edge's level is the two spins' mean.", "outcome": "States that aren't host-like lie at the Fermi level and pin it, so each dopant gives about 0.12 free electrons to the host's conduction band, or 7.3×10¹⁹ cm⁻³. That is our estimate of what the band holds once it has one Fermi level with those states, whose own levels are held fixed. The run's coarse k-mesh counts 0.14. It's more sensitive still to the dopant's bonds, which are r²SCAN's in every method. ", "moment_bohr_magnetons": {"cell": 0.86, "in_the_dopant's_sphere": 0.75, "in_its_neighbours'": -0.07}, "undoped_gap_eV": 2.982, "gap_change_eV": 0.059, "conduction_edge": {"shift_eV": 0.021, "weight_kept_percent": 99, "on_the_dopant_percent": 0.2, "minority_spin_over_majority_eV": 0.006}, "valence_edge": {"shift_eV": -0.037, "weight_kept_percent": 98, "on_the_dopant_percent": 0.3, "minority_spin_over_majority_eV": 0.002}, "free_electrons": {"with_the_dopant": {"fermi_level_above_the_conduction_edge_eV": 0.279, "fermi_level_above_the_valence_edge_eV": 3.32, "absorption_edge's_rise_eV": 0.366}, "undoped_with_rigid_bands": {"fermi_level_above_the_conduction_edge_eV": 0.286, "absorption_edge's_rise_eV": 0.316, "optical_mass_in_electron_masses": 0.245, "optical_mass_by_axis": {"across c": 0.256, "along c": 0.226}, "unscreened_plasma_energy_eV": 0.642, "states_at_the_fermi_level_per_eV_cm3": 4.2e+20}}, "conduction_band_at_the_level_that_0.5_electrons_for_each_dopant_would_reach": {"slope_over_the_undoped_band's": 0.98, "with_only_the_seven_nearest_put_down_to_the_array": 0.98, "with_the_array's_own_slowing": 0.98, "weight_kept_percent": 98, "on_the_dopant_percent": 0.9, "mostly_in_its_shell": "d", "on_the_replaced_atom_when_undoped_percent": 0.5}, "scattering_potential_for_electrons_eV_ang3": 40.0, "dopant's_own_levels": [{"shell": "d", "lies": "in the conduction band", "spin": "majority", "mean_eV": 3.3, "range_eV": [3.29, 3.3], "filled_percent": 85, "on_the_dopant_percent": 83}, {"shell": "d", "lies": "in the conduction band", "spin": "majority", "mean_eV": 3.92, "range_eV": [3.9, 3.93], "filled_percent": 0, "on_the_dopant_percent": 64}, {"shell": "d", "lies": "in the conduction band", "spin": "majority", "mean_eV": 3.95, "range_eV": [3.93, 3.97], "filled_percent": 0, "on_the_dopant_percent": 69}, {"shell": "d", "lies": "in the conduction band", "spin": "minority", "mean_eV": 4.62, "range_eV": [4.6, 4.75], "filled_percent": 0, "on_the_dopant_percent": 78}, {"shell": "d", "lies": "in the conduction band", "spin": "majority", "mean_eV": 4.89, "range_eV": [4.61, 5.22], "filled_percent": 0, "on_the_dopant_percent": 52}, {"shell": "d", "lies": "in the conduction band", "spin": "minority", "mean_eV": 5.33, "range_eV": [5.05, 5.84], "filled_percent": 0, "on_the_dopant_percent": 51}], "energies_looked_at_eV": [-1.2, 6.5], "notes": ["The sampled k-points lie too far beyond this Fermi surface to give a mass with the dopant."]}, "LAK, a meta-GGA made for gaps and bonding": {"k_mesh": "3×3×3, through Γ", "spin": "It was started with a moment, and the array's moments are all parallel. An edge's level is the two spins' mean.", "outcome": "States that aren't host-like lie at the Fermi level and pin it, so each dopant gives about 0.12 free electrons to the host's conduction band, or 7.3×10¹⁹ cm⁻³. That is our estimate of what the band holds once it has one Fermi level with those states, whose own levels are held fixed. The run's coarse k-mesh counts 0.15. It's more sensitive still to the dopant's bonds, which are r²SCAN's in every method. ", "moment_bohr_magnetons": {"cell": 0.85, "in_the_dopant's_sphere": 0.73, "in_its_neighbours'": -0.04}, "undoped_gap_eV": 2.699, "gap_change_eV": 0.061, "conduction_edge": {"shift_eV": 0.025, "weight_kept_percent": 99, "on_the_dopant_percent": 0.2, "minority_spin_over_majority_eV": 0.004}, "valence_edge": {"shift_eV": -0.036, "weight_kept_percent": 98, "on_the_dopant_percent": 0.3, "minority_spin_over_majority_eV": 0.002}, "free_electrons": {"with_the_dopant": {"fermi_level_above_the_conduction_edge_eV": 0.277, "fermi_level_above_the_valence_edge_eV": 3.037, "absorption_edge's_rise_eV": 0.366}, "undoped_with_rigid_bands": {"fermi_level_above_the_conduction_edge_eV": 0.285, "absorption_edge's_rise_eV": 0.314, "optical_mass_in_electron_masses": 0.249, "optical_mass_by_axis": {"across c": 0.258, "along c": 0.232}, "unscreened_plasma_energy_eV": 0.637, "states_at_the_fermi_level_per_eV_cm3": 4.3e+20}}, "conduction_band_at_the_level_that_0.5_electrons_for_each_dopant_would_reach": {"slope_over_the_undoped_band's": 0.98, "with_only_the_seven_nearest_put_down_to_the_array": 0.98, "with_the_array's_own_slowing": 0.98, "weight_kept_percent": 98, "on_the_dopant_percent": 0.9, "mostly_in_its_shell": "d", "on_the_replaced_atom_when_undoped_percent": 0.5}, "scattering_potential_for_electrons_eV_ang3": 36.0, "dopant's_own_levels": [{"shell": "d", "lies": "in the conduction band", "spin": "majority", "mean_eV": 3.02, "range_eV": [3.01, 3.02], "filled_percent": 85, "on_the_dopant_percent": 84}, {"shell": "d", "lies": "in the conduction band", "spin": "majority", "mean_eV": 3.78, "range_eV": [3.77, 3.78], "filled_percent": 0, "on_the_dopant_percent": 82}, {"shell": "d", "lies": "in the conduction band", "spin": "majority", "mean_eV": 4.64, "range_eV": [4.41, 5.01], "filled_percent": 0, "on_the_dopant_percent": 55}, {"shell": "d", "lies": "in the conduction band", "spin": "minority", "mean_eV": 4.8, "range_eV": [4.28, 5.48], "filled_percent": 0, "on_the_dopant_percent": 56}], "energies_looked_at_eV": [-1.2, 6.3], "notes": ["The sampled k-points lie too far beyond this Fermi surface to give a mass with the dopant."]}, "no_result": {"HSE06": "It wasn't run in this cell."}, "agreement": "The methods disagree on the number of free carriers. At the undoped lattice the gap widens in r²SCAN, TASK and LAK."}, "run_times": ["PBEsol relaxation of a doped cell in VASP, 6 runs (72 atoms): 309 to 546 s each on 16 vCPUs (AMD EPYC).", "r²SCAN relaxation of a doped cell in VASP, 8 runs (72 to 144 atoms): 772 to 23,067 s each on 32 vCPUs (AMD EPYC, Intel Xeon).", "r²SCAN bands of the doped cell in VASP (144 atoms): 7,297 s on 32 vCPUs (AMD EPYC).", "r²SCAN bands of the undoped cell in VASP (144 atoms): 1,076 s on 32 vCPUs (AMD EPYC).", "TASK bands of the doped cell in VASP (144 atoms): 7,184 s on 32 vCPUs (AMD EPYC).", "TASK bands of the undoped cell in VASP (144 atoms): 2,422 s on 32 vCPUs (AMD EPYC).", "LAK bands of the doped cell in VASP (144 atoms): 5,861 s on 32 vCPUs (AMD EPYC).", "LAK bands of the undoped cell in VASP (144 atoms): 1,732 s on 32 vCPUs (AMD EPYC).", "r²SCAN stress of the doped cell in VASP (144 atoms): 13,492 s on 32 vCPUs (AMD EPYC).", "r²SCAN stress of the undoped cell in VASP (144 atoms): 1,853 s on 32 vCPUs (AMD EPYC)."]}